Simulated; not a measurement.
{"formula": "C15H12N4OS", "space_group": "P-1", "property": "orbital make-up of the electronic states", "method": {"name": "r²SCAN+rVV10, with Löwdin's projections of the states", "program": "our DFT code", "known_error": "In our tests on 61 crystals, our DFT code and VASP agreed within 0.05 eV on a centre and 1 point on a share nine times in ten, but another choice of orbitals often changes a share by 10 to 60% of itself, and typically moves a centre by 0.1 eV, or by 0.3 for an early metal's d and 0.7 for a metal's p."}, "notes": ["Our DFT code projects the states on free atoms' orbitals, made orthogonal by Löwdin's method, and our own script averages over energy, so counts and shares are approximate.", "A shell's centre is the mean energy of the middle 80% of its filled states, over all its element's atoms, and its marks are the means around their 10% and 90% points. Its count includes its share of the bonds, so a formally empty shell has one too.", "Energies are from the valence-band top, and states are counted down to −12 eV. A shell may have gaps between its marks, so its centre is a mean and needn't be a level. Weight in a distant band can pull a mark far out, and the centre too.", "The shares of the highest filled and the lowest empty state are means over any states that are degenerate with them. Those within 0.3 eV can differ, since a flatter band nearby can outweigh that state.", "The rest of the states lies in shells that aren't named, such as most elements' outer s, or in no orbital, as between the atoms.", "The remaining notes are on the crystal's structure and ground state.", "In a crystal of molecules, the gap in r²SCAN+rVV10 was typically 35 to 45% narrower than by G₀W₀ in our tests."], "caution": "Some of these results are doubtful; see the notes after them.", "structure": {"cell": {"a": 7.039, "b": 7.278, "c": 13.865, "alpha": 75.19, "beta": 78.63, "gamma": 64.75}, "sites": [["C", "2i", 0.1666, 0.2651, 0.177], ["C", "2i", 0.2016, 0.0125, 0.342], ["C", "2i", 0.2203, 0.8991, 0.439], ["C", "2i", 0.2407, 0.0077, 0.0754], ["C", "2i", 0.2431, 0.9184, 0.2593], ["C", "2i", 0.2473, 0.2224, 0.6021], ["C", "2i", 0.2476, 0.1215, 0.809], ["C", "2i", 0.2507, 0.0512, 0.9123], ["C", "2i", 0.2816, 0.6863, 0.454], ["C", "2i", 0.2815, 0.9741, 0.7531], ["C", "2i", 0.2855, 0.8453, 0.9596], ["C", "2i", 0.3094, 0.7043, 0.2747], ["C", "2i", 0.3157, 0.7677, 0.7991], ["C", "2i", 0.3197, 0.7008, 0.9017], ["C", "2i", 0.3291, 0.5908, 0.3723], ["H", "2i", 0.085, 0.325, 0.6222], ["H", "2i", 0.126, 0.5491, 0.1223], ["H", "2i", 0.1898, 0.9731, 0.5021], ["H", "2i", 0.1855, 0.3032, 0.9894], ["H", "2i", 0.2233, 0.2803, 0.775], ["H", "2i", 0.2717, 0.2231, 0.5219], ["H", "2i", 0.2977, 0.596, 0.5295], ["H", "2i", 0.3387, 0.6624, 0.7509], ["H", "2i", 0.3454, 0.6302, 0.2113], ["H", "2i", 0.3501, 0.5409, 0.9364], ["H", "2i", 0.3578, 0.2748, 0.6202], ["H", "2i", 0.3838, 0.4239, 0.3837], ["O", "2i", 0.2874, 0.0146, 0.6511], ["N", "2i", 0.1476, 0.4152, 0.1029], ["N", "2i", 0.2169, 0.0613, 0.168], ["N", "2i", 0.2242, 0.1513, 0.9886], ["N", "2i", 0.2779, 0.8223, 0.0623], ["S", "2i", 0.1323, 0.2776, 0.3052]], "relaxed_in": "r²SCAN+rVV10", "starting_structure": "a measured one from the Crystallography Open Database"}, "values": {"filled_shells": {"C 2p": {"electrons_per_atom": 2.6, "centre_eV": -5.74, "lower_mark_eV": -9.9, "upper_mark_eV": -1.7}, "H 1s": {"electrons_per_atom": 0.6, "centre_eV": -6.72, "lower_mark_eV": -10.5, "upper_mark_eV": -3.9}, "O 2p": {"electrons_per_atom": 4.2, "centre_eV": -5.23, "lower_mark_eV": -8.8, "upper_mark_eV": -1.7}, "N 2p": {"electrons_per_atom": 3.6, "centre_eV": -5.43, "lower_mark_eV": -10.6, "upper_mark_eV": -1.6}, "S 3p": {"electrons_per_atom": 3.9, "centre_eV": -4.41, "lower_mark_eV": -8.3, "upper_mark_eV": -1.2}}, "shares_within_0.3_eV_of_the_valence_band_top_percent": {"C 2p": 63, "N 2p": 23, "O 2p": 11, "H 1s": 1, "S 3p": 1, "the rest": 1}, "shares_within_0.3_eV_of_the_conduction_band_bottom_percent": {"C 2p": 74, "N 2p": 7, "S 3p": 6, "H 1s": 2, "O 2p": 1, "the rest": 11}, "shares_of_the_highest_filled_state_percent": {"C 2p": 62, "N 2p": 23, "O 2p": 11, "S 3p": 2, "H 1s": 1, "the rest": 1}, "shares_of_the_lowest_empty_state_percent": {"C 2p": 80, "S 3p": 5, "N 2p": 3, "H 1s": 2, "O 2p": 1, "the rest": 11}}, "ground_state": {"method": "r²SCAN+rVV10", "program": "our DFT code", "energy_above_hull_meV_per_atom": 222, "magnetic_order": "none"}, "notes_on_the_results": {"notes": ["What a shell has below the lowest energy that is counted, as in the 2s bands of N, O and F, is left out, so its count can be short. That limit may run through a band here, so the marks and centres of H 1s and N 2p may depend on it.", "The remaining notes are on the crystal's structure and ground state.", "Its volume ends 6% smaller than in the measured structure from which it began. The calculation leaves out thermal and zero-point expansion."]}, "run_times": {"this_property": ["Our DFT code, r²SCAN+rVV10 single point with density of states (66 atoms, 48 k-points, 405-point k-mesh for the density of states): 5.0 min on 16 vCPUs (Intel Xeon)."]}}